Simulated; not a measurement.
{"material": "amorphous SiO₂/largely crystalline HfO₂ with an oxide layer of 75% Ti and 25% Ge", "family": "dipole layers between amorphous silica and largely crystalline hafnia", "design": {"dopant": "Ti", "codopant": "Ge", "share": 25}, "added_cations_1e14_per_cm2": {"Ge": 1.81, "Ti": 5.44}, "method": "Learned potentials made this structure. NEP89 quenched the two films, and PET-MAD relaxed them, and then, with every mass set to 25 u, melted the middle of the stack at 5000 K, held it at 3200 K for 4.5 ps, cooled it to 1400 K in 9 ps and then to 100 K, and relaxed it. r²SCAN at 500 eV (PAW, Γ point, dipole correction) then relaxed it for up to 12 steps, towards 0.12 eV/Å. Atoms tagged 0 stayed where the potentials put them, and those tagged 2 moved as one body. The undoped stacks' and crystalline oxides' values were calculated beforehand in the DFT code, with the same PAW files. A threshold shift is the vacuum step of a blank, which is the same stack with a layer of HfO₂, less this stack's.", "check_against_measurements": "This method missed its check: for six elements, differences between mean shifts were 0.32 V off, where 0.25 was allowed and predicting no change gives 0.44. That supports a large change's direction, and not its size. The other quantities are unchecked. No measured shift was compared for Ge. Measured with Ti alone, in other stacks: about +0.25 V for 1 nm of its oxide (Maeng et al., Applied Physics Letters 96, 082905, 2010).", "limits": "There is no silicon channel, gate metal or fixed charge, and the layer was put at the interface by hand. The potentials have no explicit long-range electrostatics. PET-MAD's energies favour large dipoles more than r²SCAN's do, so it probably exaggerates differences between layers. The slab's free faces can set its gap. The melt's height is fixed by an assumed volume for each oxide, which the added thickness mostly repeats.", "note": "This is one small glass. Its step scatters from glass to glass by 0.6 to 1.2 V, depending on the layer, so only the mean of many is a prediction. A state's shares are as the DFT code divides it among the atoms, and another division would give other shares.", "zero_of_the_shifts": "The blank only adds HfO₂ to HfO₂, which should shift nothing, yet its vacuum step lies 0.26 ± 0.05 V from that of the stack with no layer, for an unknown cause. So the zero of these shifts is unsure by about that much, and those from the blank were mostly more negative than the measured ones. This layer's mean shift is negative from the blank and positive from the stack with no layer, so the calculation doesn't show which way it moves a threshold.", "threshold_shift_of_all_cells_V": {"mean": -0.078, "standard_error": 0.054, "cells": 124, "mean_from_the_stack_with_no_layer": 0.187}, "r2SCAN": {"vacuum_step_hafnia_less_silica_eV": -1.845, "slab_gap_eV": 3.362, "highest_filled_state_shares": {"O": 0.95, "Si": 0.03, "Hf": 0.0, "Ti": 0.01, "Ge": 0.0}, "lowest_empty_state_shares": {"O": 0.23, "Si": 0.01, "Hf": 0.02, "Ti": 0.74, "Ge": 0.0}, "threshold_shift_V": 0.222, "largest_force_left_eV_per_angstrom": 0.09, "dopants": {"Ge": {"effective_coordination_number": 4.4, "oxygen_bond_angstrom": 1.794, "share_of_its_oxygens_on_Si": 0.56, "share_of_its_oxygens_on_Hf": 0.22}, "Ti": {"effective_coordination_number": 4.11, "oxygen_bond_angstrom": 1.849, "share_of_its_oxygens_on_Si": 0.32, "share_of_its_oxygens_on_Hf": 0.32}}, "Si_O_Si_bridges": 40, "oxygens_on_one_Si": 16, "O_O_bonds": 0}, "structure_from_the_learned_potentials": {"cell_angstrom": [10.5, 10.5, 29.0], "elements": "O Si O Si O O O Si Si Si Si O O O O O O O Si O O O O O O O O Si Si O O O Si Si Si Si O O O O O Si O Si Si O O Si O O O Si Si Si O O Si O O O O O O O O O O Si Si O O Si O O O O Hf O Hf O Hf O O O O O O O Hf O O O O Hf O Hf Hf Hf Hf Hf O O O O O O O O Hf Hf O O O O O O O O Hf Hf O O Hf O Hf O O Hf O Hf O Hf O O Hf O Hf O Hf Hf O Hf O O O O O Ti O Ti O Ge O Ge O O Ti O O Ti Ti Ti O O O O O O", "tags": "111000110111011110001100110111010010110011110001111000000001000001000001122112111111121221121221221122221211112111222112122222222112112122121122111111111111111111111111", "positions_angstrom": [[8.913, 5.454, 12.942], [9.187, 5.148, 16.563], [6.471, 2.764, 9.868], [8.991, 2.382, 6.423], [5.299, 9.043, 7.322], [9.316, 6.219, 5.337], [2.048, 1.209, 13.468], [8.885, 2.044, 11.574], [4.609, 7.704, 7.905], [0.834, 5.366, 10.313], [7.045, 4.055, 10.729], [1.852, 9.641, 9.738], [9.418, 9.768, 7.685], [10.455, 2.177, 11.991], [7.121, 5.364, 9.801], [6.857, 6.53, 14.091], [1.375, 8.091, 12.089], [3.86, 3.095, 8.211], [1.38, 1.75, 6.782], [6.755, 5.609, 5.33], [3.834, 7.053, 11.832], [4.394, 7.784, 9.485], [10.026, 8.776, 5.336], [5.055, 3.831, 6.071], [3.742, 6.962, 14.389], [8.532, 1.156, 10.225], [8.08, 2.36, 7.777], [3.518, 6.702, 10.322], [9.68, 0.758, 16.618], [0.416, 10.246, 11.945], [10.437, 7.407, 7.535], [5.02, 1.6, 14.406], [5.292, 5.45, 6.003], [2.692, 6.386, 6.354], [2.487, 0.613, 9.413], [8.342, 5.941, 8.963], [4.106, 5.265, 9.78], [9.848, 5.626, 9.645], [0.071, 2.704, 6.696], [8.96, 0.892, 5.719], [1.742, 4.176, 9.612], [1.247, 1.204, 12.094], [0.757, 5.127, 11.908], [0.876, 9.071, 10.87], [9.948, 10.167, 6.186], [8.339, 5.241, 7.522], [8.464, 3.611, 5.504], [7.429, 1.629, 9.093], [7.929, 1.624, 12.835], [8.536, 3.554, 11.116], [4.343, 2.601, 17.803], [4.161, 2.634, 6.688], [5.199, 0.071, 7.837], [8.218, 5.172, 5.903], [0.951, 0.298, 6.184], [2.693, 2.35, 6.017], [10.4, 7.28, 5.904], [2.547, 5.174, 7.447], [3.906, 0.121, 8.816], [10.106, 8.556, 10.055], [8.208, 7.57, 8.804], [5.4, 6.366, 7.37], [3.919, 6.022, 5.32], [6.625, 0.3, 8.545], [1.715, 1.569, 8.346], [2.304, 1.361, 10.851], [4.995, 1.237, 6.711], [9.597, 8.398, 8.535], [3.162, 4.442, 8.775], [3.12, 7.67, 7.248], [1.366, 6.71, 5.502], [7.391, 5.147, 13.362], [7.326, 3.85, 14.368], [1.83, 9.749, 23.676], [1.832, 6.251, 23.68], [0.195, 2.811, 19.999], [3.961, 4.299, 19.452], [1.829, 2.748, 23.676], [6.683, 9.568, 17.701], [0.276, 6.198, 20.024], [4.239, 1.064, 19.476], [3.071, 6.12, 19.722], [3.561, 10.008, 15.975], [5.616, 6.39, 20.041], [5.056, 9.701, 20.0], [4.236, 4.501, 21.667], [4.014, 9.679, 13.169], [9.485, 4.507, 21.665], [2.981, 8.0, 23.252], [2.629, 0.496, 18.336], [10.337, 9.812, 19.994], [9.489, 7.999, 21.667], [2.61, 8.313, 18.541], [2.978, 0.999, 23.249], [6.756, 1.002, 21.863], [1.588, 6.344, 18.326], [0.395, 9.749, 22.147], [5.646, 6.251, 22.151], [4.224, 7.88, 19.577], [9.591, 7.941, 19.515], [9.482, 1.006, 21.664], [1.51, 4.501, 21.862], [9.522, 9.753, 23.615], [9.52, 2.754, 23.616], [8.292, 6.089, 19.64], [9.523, 6.251, 23.622], [8.299, 6.585, 16.424], [8.816, 1.434, 15.435], [1.959, 9.106, 16.756], [9.42, 4.435, 19.488], [6.76, 4.502, 21.861], [8.094, 4.374, 17.569], [8.614, 0.266, 17.807], [0.21, 7.896, 17.928], [4.232, 1.0, 21.666], [7.083, 6.25, 23.679], [4.273, 9.752, 23.624], [6.962, 8.972, 15.851], [6.566, 2.865, 18.195], [8.227, 1.001, 23.248], [2.853, 2.643, 19.764], [4.273, 6.248, 23.62], [8.232, 8.0, 23.25], [1.515, 8.0, 21.86], [2.978, 4.498, 23.25], [7.079, 2.753, 23.677], [6.763, 7.999, 21.862], [5.642, 2.752, 22.15], [7.081, 9.75, 23.677], [9.606, 1.175, 19.516], [0.028, 1.822, 17.617], [5.643, 9.75, 22.151], [8.196, 2.67, 19.462], [7.782, 8.373, 18.79], [0.393, 2.751, 22.147], [2.423, 4.442, 17.916], [8.23, 4.501, 23.25], [1.507, 1.0, 21.86], [2.074, 2.367, 17.775], [0.395, 6.252, 22.151], [5.455, 2.787, 20.042], [6.782, 6.345, 18.378], [4.238, 8.006, 21.669], [4.269, 2.75, 23.619], [0.283, 10.161, 16.245], [6.429, 2.392, 16.262], [8.942, 8.655, 14.108], [0.259, 8.549, 13.683], [6.426, 4.642, 12.125], [4.513, 2.755, 15.872], [4.316, 4.487, 15.537], [7.804, 7.697, 15.01], [2.776, 2.097, 15.894], [0.09, 5.225, 13.588], [1.891, 6.659, 10.023], [6.03, 0.832, 18.372], [3.163, 8.101, 13.156], [0.314, 6.892, 14.179], [5.623, 4.707, 18.184], [7.301, 2.079, 14.536], [2.905, 5.638, 15.256], [3.5, 0.452, 14.402], [5.454, 7.876, 17.899], [1.702, 4.734, 14.299], [1.793, 8.973, 14.526], [10.356, 5.151, 17.736], [9.788, 4.593, 15.216], [2.185, 6.915, 16.456]]}, "structure_after_r2SCAN": {"cell_angstrom": [10.5, 10.5, 29.0], "elements": "O Si O Si O O O Si Si Si Si O O O O O O O Si O O O O O O O O Si Si O O O Si Si Si Si O O O O O Si O Si Si O O Si O O O Si Si Si O O Si O O O O O O O O O O Si Si O O Si O O O O Hf O Hf O Hf O O O O O O O Hf O O O O Hf O Hf Hf Hf Hf Hf O O O O O O O O Hf Hf O O O O O O O O Hf Hf O O Hf O Hf O O Hf O Hf O Hf O O Hf O Hf O Hf Hf O Hf O O O O O Ti O Ti O Ge O Ge O O Ti O O Ti Ti Ti O O O O O O", "tags": "111000110111011110001100110111010010110011110001111000000001000001000001122112111111121221121221221122221211112111222112122222222112112122121122111111111111111111111111", "positions_angstrom": [[8.918, 5.44, 12.93], [9.289, 5.089, 16.472], [6.488, 2.734, 9.868], [8.991, 2.382, 6.423], [5.299, 9.043, 7.322], [9.316, 6.219, 5.337], [2.09, 1.144, 13.45], [8.917, 2.021, 11.541], [4.609, 7.704, 7.905], [0.835, 5.349, 10.278], [7.063, 4.027, 10.715], [1.847, 9.637, 9.705], [9.418, 9.768, 7.685], [10.48, 2.151, 11.996], [7.132, 5.348, 9.803], [6.854, 6.474, 14.072], [1.41, 8.067, 12.049], [3.86, 3.095, 8.211], [1.38, 1.75, 6.782], [6.755, 5.609, 5.33], [3.845, 6.999, 11.812], [4.393, 7.778, 9.484], [10.026, 8.776, 5.336], [5.055, 3.831, 6.071], [3.818, 6.927, 14.347], [8.576, 1.146, 10.186], [8.08, 2.36, 7.777], [3.519, 6.683, 10.302], [9.746, 0.686, 16.531], [0.445, 10.224, 11.922], [10.437, 7.407, 7.535], [5.115, 1.536, 14.348], [5.292, 5.45, 6.003], [2.692, 6.386, 6.354], [2.488, 0.608, 9.401], [8.342, 5.941, 8.963], [4.118, 5.252, 9.774], [9.851, 5.624, 9.626], [0.071, 2.704, 6.696], [8.96, 0.892, 5.719], [1.744, 4.158, 9.596], [1.271, 1.174, 12.086], [0.753, 5.091, 11.863], [0.894, 9.053, 10.843], [9.948, 10.167, 6.186], [8.339, 5.241, 7.522], [8.464, 3.611, 5.504], [7.445, 1.614, 9.083], [7.954, 1.574, 12.779], [8.56, 3.534, 11.099], [4.439, 2.538, 17.739], [4.161, 2.634, 6.688], [5.199, 0.071, 7.837], [8.218, 5.172, 5.903], [0.951, 0.298, 6.184], [2.693, 2.35, 6.017], [10.4, 7.28, 5.904], [2.547, 5.174, 7.447], [3.906, 0.121, 8.816], [10.113, 8.545, 10.052], [8.208, 7.57, 8.804], [5.4, 6.366, 7.37], [3.919, 6.022, 5.32], [6.625, 0.3, 8.545], [1.715, 1.569, 8.346], [2.323, 1.342, 10.846], [4.995, 1.237, 6.711], [9.597, 8.398, 8.535], [3.162, 4.442, 8.775], [3.12, 7.67, 7.248], [1.366, 6.71, 5.502], [7.402, 5.099, 13.333], [7.357, 3.789, 14.318], [1.986, 9.673, 23.574], [1.987, 6.175, 23.578], [0.348, 2.732, 19.874], [4.085, 4.218, 19.376], [1.985, 2.673, 23.574], [6.777, 9.484, 17.653], [0.423, 6.128, 19.924], [4.363, 0.986, 19.38], [3.221, 6.052, 19.641], [3.625, 9.943, 15.898], [5.775, 6.329, 19.956], [5.223, 9.613, 19.874], [4.391, 4.426, 21.565], [4.08, 9.636, 13.118], [9.641, 4.431, 21.563], [3.137, 7.924, 23.15], [2.729, 0.427, 18.272], [10.472, 9.738, 19.902], [9.645, 7.923, 21.565], [2.779, 8.207, 18.397], [3.134, 0.924, 23.147], [6.912, 0.926, 21.761], [1.73, 6.266, 18.247], [0.551, 9.673, 22.045], [5.802, 6.175, 22.049], [4.37, 7.791, 19.47], [9.721, 7.871, 19.422], [9.638, 0.93, 21.562], [1.666, 4.426, 21.76], [9.678, 9.677, 23.513], [9.676, 2.678, 23.514], [8.439, 6.009, 19.551], [9.679, 6.175, 23.52], [8.415, 6.529, 16.326], [8.865, 1.354, 15.362], [2.008, 8.999, 16.651], [9.561, 4.359, 19.385], [6.916, 4.427, 21.759], [8.204, 4.32, 17.486], [8.708, 0.198, 17.748], [0.352, 7.849, 17.847], [4.388, 0.925, 21.564], [7.238, 6.175, 23.577], [4.428, 9.676, 23.522], [7.059, 8.928, 15.8], [6.69, 2.795, 18.126], [8.383, 0.926, 23.146], [2.99, 2.562, 19.708], [4.428, 6.173, 23.518], [8.388, 7.924, 23.148], [1.671, 7.925, 21.758], [3.134, 4.423, 23.148], [7.235, 2.677, 23.575], [6.918, 7.924, 21.76], [5.798, 2.676, 22.048], [7.237, 9.674, 23.575], [9.735, 1.098, 19.415], [0.122, 1.742, 17.508], [5.799, 9.674, 22.049], [8.337, 2.603, 19.376], [7.915, 8.291, 18.702], [0.548, 2.676, 22.045], [2.526, 4.364, 17.866], [8.386, 4.426, 23.148], [1.662, 0.924, 21.758], [2.169, 2.293, 17.727], [0.55, 6.176, 22.049], [5.594, 2.707, 19.953], [6.924, 6.257, 18.29], [4.393, 7.931, 21.567], [4.425, 2.675, 23.517], [0.326, 10.069, 16.145], [6.509, 2.345, 16.204], [8.964, 8.592, 13.991], [0.29, 8.491, 13.637], [6.428, 4.598, 12.104], [4.598, 2.708, 15.815], [4.407, 4.429, 15.453], [7.854, 7.64, 14.93], [2.869, 2.042, 15.841], [0.11, 5.167, 13.533], [1.897, 6.641, 9.993], [6.126, 0.771, 18.26], [3.21, 8.068, 13.13], [0.346, 6.833, 14.125], [5.742, 4.63, 18.12], [7.332, 2.01, 14.475], [2.979, 5.562, 15.154], [3.582, 0.406, 14.354], [5.586, 7.764, 17.795], [1.758, 4.693, 14.206], [1.85, 8.87, 14.482], [10.468, 5.102, 17.629], [9.859, 4.483, 15.131], [2.229, 6.806, 16.348]]}, "run_times": ["melt and quench of 2 cells with the learned potential PET-MAD, 64 runs (168 atoms): 2,078 to 5,121 s each on 4 vCPUs (AMD EPYC, Intel Xeon).", "r²SCAN relaxation, 128 runs (168 atoms): 101 to 669 s each on 16 vCPUs (AMD EPYC, Intel Xeon).", "HSE06 single point, 4 runs (168 atoms): 376 to 597 s each on 16 vCPUs (AMD EPYC)."]}